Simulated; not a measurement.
{"formula": "La4O4Se3", "space_group": "Amm2", "property": "spin–orbit splittings at the band edges", "method": {"name": "r²SCAN with spin–orbit coupling", "program": "dft", "known_error": "In our tests on 11 semiconductors with no atom heavier than tellurium, r²SCAN's split-off energies were typically 5% under the measured ones (in Carrier and Wei, arXiv:cond-mat/0403409), while its gaps are usually too narrow, and its spin splittings have had only one test against measurement (Sakano et al., arXiv:1205.3005)."}, "notes": ["The bands, and so the gap, were made self-consistent with spin–orbit coupling, with no atom moved.", "Coordinates of k are in the reciprocal axes of the conventional cell.", "The remaining notes are on the crystal's structure and ground state.", "The gap in r²SCAN is typically 20 to 30% too narrow, by our tests."], "structure": {"cell": {"a": 8.571, "b": 4.107, "c": 13.245}, "sites": [["La", "2a", 0, 0, 0], ["La", "2b", 0.5, 0, 0.0174], ["La", "4c", 0.2368, 0, 0.6844], ["O", "2a", 0, 0, 0.5864], ["O", "2b", 0.5, 0, 0.6148], ["O", "4c", 0.244, 0, 0.0892], ["Se", "2a", 0, 0, 0.3106], ["Se", "4c", 0.3548, 0, 0.3569]], "relaxed_in": "r²SCAN", "starting_structure": "a measured one from the Crystallography Open Database"}, "values": {"r²SCAN_gap_without_the_coupling_eV": 1.82, "r²SCAN_gap_with_the_coupling_eV": 1.81, "valence_top_at": "near k = (0.5, 0.33, 1)", "conduction_bottom_at": "zone-boundary point k = (0.5, 0, 0)", "valence_spin_splitting_meV": 4, "conduction_spin_splitting_meV": 0, "conduction_spin_splitting_coefficient_α_eV_Å": 0.13}, "measured": ["Measured: band gap 1.89 eV (diffuse reflectance).", "Measured: optical gap 1.9 eV (roughly, at an unstated temperature, by diffuse reflectance)."], "ground_state": {"method": "r²SCAN", "program": "dft", "energy_above_hull_meV_per_atom": 0, "magnetic_order": "none"}, "notes_on_the_results": {"notes": ["Without the coupling, neither edge is a threefold level that lies clear of the other bands, so no split-off energy is given.", "Spins at the valence edge: the band's two branches lie 3.9 meV apart. The edge is a valley away from the k-points at which time reversal makes them meet, so it has no Rashba coefficient. Of such points the band comes nearest to the edge at the zone-boundary point k = (0.5, 0, 0), 17 meV lower, near which its branches part by 2αk, with α of 0.52 eV Å along [1 0 0] and next to nothing across it.", "Spins at the conduction edge: the band's two branches lie within 1 meV of each other. Near the zone-boundary point k = (0.5, 0, 0) they part by 2αk, with a linear coefficient α of 0.13 eV Å along [1 0 0] and next to nothing across it. The spins keep mostly to one axis, along [0 1 0]. Their component along it makes up 99% of their squared length, with each direction of k weighted by its splitting squared."]}, "run_times": {"this_property": ["r²SCAN+SOC single point with band energies (11 atoms, 48 k-points, with a search for the band edges): 1.9 min on 16 vCPUs (AMD EPYC)."]}}